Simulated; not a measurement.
{"formula": "GaP", "space_group": "F-43m", "property": "an insulator's optical gap, which is its quasiparticle gap less the exciton's binding", "method": {"name": "G₀W₀ with the Wannier–Mott model, starting from the crystal as relaxed in r²SCAN", "program": "dft", "as_run": ["Optical gap by G₀W₀, with the Wannier–Mott model in place of the Bethe–Salpeter equation, in the DFT code, from r²SCAN's states on its structure from r²SCAN. Spin–orbit coupling, phonons and the ions' screening are left out."], "by_quantity": ["optical gap: G₀W₀ and the Wannier–Mott model, for the lowest exciton, which may be dark or indirect; estimated for the indirect exciton, with the direct one at 2.88 eV, and with the binding by the Wannier–Mott model"], "in_general": "The lowest singlet exciton's binding energy is taken off G₀W₀'s gap from r²SCAN, which copper can make 1 eV too low. Spin–orbit coupling, phonons and the ions' screening are left out. The result missed 45 measured optical gaps above 3 eV by 0.4 eV on average, against HSE06's 0.8. It was 0.3 eV too high in d⁰ and f⁰ oxides under 5 eV, probably partly because our basis is incomplete, and averaged 0.3 too low above 5 eV. The DFT code calculates the quasiparticle levels and solves the equation. Our own scripts extrapolate both in k-points and basis, subtract the binding from the gap, and use the Wannier–Mott formula for an exciton that is too wide.", "caveats": ["No parameter was fitted to measurement, but r²SCAN is G₀W₀'s usual start here because it came nearest to measured gaps in tests, which may have included this crystal."]}, "notes": ["Optical gap by G₀W₀, with the Wannier–Mott model in place of the Bethe–Salpeter equation, in the DFT code, from r²SCAN's states on its structure from r²SCAN. Spin–orbit coupling, phonons and the ions' screening are left out."], "values": {"optical_gap_by_G₀W₀_and_the_Wannier–Mott_model_in_eV": "2.41 (estimated for the indirect exciton, with the direct one at 2.88 eV, and with the binding by the Wannier–Mott model)", "energy_of_the_lowest_direct_exciton_by_G₀W₀_and_the_Wannier–Mott_model_in_eV": 2.88, "excess_of_the_least_direct_gap_over_the_band_gap_by_G₀W₀_before_the_exciton_in_eV": 0.48, "binding_energy_of_the_exciton_that_the_optical_gap_counts_in_eV": "0.01 (by the Wannier–Mott model)", "band_gap_by_G₀W₀_before_the_exciton_in_eV": 2.42, "is_found_to_have_a_dark_or_weak_lowest_exciton_with_no_bright_line_within_0.4_eV_(counted_as_no_if_its_brightness_isn't_calculated)": false}, "structure": {"cell": {"a": 5.451}, "sites": [["Ga", "4a", 0, 0, 0], ["P", "4c", 0.25, 0.25, 0.25]], "relaxed_in": "r²SCAN", "starting_structure": "a measured one from the Crystallography Open Database"}, "notes_on_the_results": {"notes": ["Band gap by G₀W₀: 2.42 eV, indirect, from Γ to a point near k = (0.91, 0, 0). The least direct gap is 2.89 eV, at Γ. Here k is in the reciprocal axes of the conventional cell.", "The bands' curvature at r²SCAN's least direct gap suggests an exciton with a radius of 59 Å, too wide for the equation's k-meshes, so the equation wasn't tried. The Wannier–Mott model stands in, with r²SCAN's masses and an electronic permittivity of 9.36 by perturbation theory. It gives a binding energy of 0.01 eV. The exciton's brightness isn't calculated.", "Optical gap: 2.41 eV, with a numerical error of about 0.06 eV. That is an estimate of the indirect exciton's energy. Only the direct exciton is calculated, which lies at 2.88 eV, and the indirect one is taken to be bound as strongly. Light makes an indirect exciton only with a phonon, so absorption begins weakly."], "on_the_method": {"caveats": ["The bands' curvature at r²SCAN's least direct gap suggests an exciton with a radius of 59 Å, too wide for the equation's k-meshes, so the equation wasn't tried. The Wannier–Mott model stands in, with r²SCAN's masses and an electronic permittivity of 9.36 by perturbation theory. It gives a binding energy of 0.01 eV.", "Optical gap: 2.41 eV, with a numerical error of about 0.06 eV. That is an estimate of the indirect exciton's energy."], "uncertainty_of_the_calculation": {"optical gap": "0.06 eV"}}}, "run_times": {"this_calculation": ["G₀W₀@r²SCAN quasiparticle energies with their ground state, 7 runs (2 atoms): from 2 s (2×2×2 k-mesh, 101 bands, 100 eV screening cutoff) to 1.8 min (2×2×2 k-mesh, 1,365 bands, 600 eV screening cutoff) on 4 vCPUs (Intel Xeon), summing to 4.1 min.", "r²SCAN single point with band energies, 2 runs (2 atoms): 1 s (6×6×6 k-mesh, bands at 25 k-points) and 2 s (1,024 k-points, bands at 53 k-points) on 4 vCPUs (Intel Xeon).", "r²SCAN DFPT permittivity and Born charges with their ground state (2 atoms, 8×8×8 k-mesh, 8×8×8 k-mesh for the field's response in a reduced basis, 12×12×12 k-mesh for the sum of the electric susceptibility): 13 s on 4 vCPUs (Intel Xeon).", "Together these used 17 vCPU-minutes."]}}